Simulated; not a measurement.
{"formula": "BaFeNiAs2", "space_group": "I-4m2", "property": "magnetocrystalline anisotropy and orbital moments", "method": {"name": "r²SCAN with spin–orbit coupling, in the projected form, by second variation, summed by tetrahedra", "program": "dft", "known_error": "On 20 ferromagnetic metals in our tests, given their measured structures and orders, it had the measured easy direction for 16 and the anisotropy constant within a factor of two for 10, but another order can reverse its sign. r²SCAN has no unique form for spins that can tilt. On 60 random magnets with small cells, in the DFT code but with smearing, older PAW data and coarser k-meshes, the spin–orbit part in its multicollinear form, which we trust less, differed from the projected form's by a median of 21%, and had the other sign for 6. In the projected form, second variation came within 10% of self-consistent runs for 56 of the 58 of those that had both."}, "notes": ["In the calculated order, spins are opposed in all of the Fe–Fe pairs at 4.05 Å and in none at 5.73 Å. The real crystal's pattern can be another.", "The anisotropy is for 0 K, and includes the dipolar energy. We haven't tested the orbital moments against measurements.", "The remaining notes are on the crystal's structure and ground state.", "r²SCAN can give a metal moments that are too large, or that the real one lacks, and can choose the wrong order."], "structure": {"cell": {"a": 4.053, "c": 12.54}, "sites": [["Ba", "2a", 0, 0, 0], ["Fe", "2c", 0, 0.5, 0.25], ["Ni", "2d", 0, 0.5, 0.75], ["As", "4e", 0, 0, 0.3486]], "relaxed_in": "r²SCAN", "starting_structure": "a calculated one from the Open Quantum Materials Database"}, "values": {"anisotropy_constant_MJ_per_m3": -0.45, "anisotropy_energy_meV_per_magnetic_atom": -0.29, "easy_plane_at_right_angles_to": "c", "direction_is_clear_of_the_k_point_error": true, "orbital_moments_μB": {"spins along c": {"Fe": 0.045}, "spins along [110]": {"Fe": 0.069}}}, "ground_state": {"method": "r²SCAN", "program": "dft", "energy_above_hull_meV_per_atom": 0, "magnetic_order": "antiferromagnetic"}, "notes_on_the_results": {"notes": ["Spin–orbit coupling is added to the collinear state by second variation. In r²SCAN the spin moments within atomic spheres are Fe ±2.73 μB.", "The spins lie in the plane at right angles to c. Along c they cost 0.290 meV per magnetic atom more, so K = −0.45 MJ/m³, to within about 0.01 from the k-points and how they are summed. The order has less symmetry than the crystal, and this is for the domain whose spins are reversed by the shortest step along [1 −1 1] and kept by that along [111].", "In meV per magnetic atom, the energy along [110] less that along c is made of −0.302 from spin–orbit coupling in second variation with smearing, +0.001 from removing the smearing and +0.011 from the dipolar fields between the atoms (without a sample's shape). Half the change in each element's spin–orbit energy is Ba −0.048, Fe −0.211, Ni −0.030, As −0.010. That splits what two elements cause together equally between them, and would add up to the first part if second order were exact.", "Orbital moments are means over a site's atoms, projected on orthogonalised (Löwdin) atomic orbitals, in second variation, and positive where parallel to the atom's spin.", "The dipolar part is summed over the spin density of the run without spin–orbit coupling. It leaves out each atom's field on itself, taking an atom to be all the points that lie nearest to it.", "In its projected form, r²SCAN sees the spin density only along the direction that is being tested, so a tilt of the spins away from that direction has no exchange field.", "The finest k-mesh has 2,400 points. The directions' energies are summed on it by tetrahedra, which have no smearing but converge more slowly with the k-mesh. The density, the spin and orbital moments and the elements' shares have a Gaussian smearing of 0.1 eV. The PAW data and the cutoff, of 561 eV, are the defaults of the DFT code."]}, "run_times": {"this_property": ["r²SCAN single point (10 atoms, 300 k-points, spin-polarised): 40 s on 8 vCPUs (Intel Xeon).", "NumPy and SciPy, dipolar sum over the spin density: 5 s on 8 vCPUs (Intel Xeon).", "r²SCAN single point with force-theorem magnetic anisotropy, continued from the converged state (10 atoms, 300 k-points, 2,400-point k-mesh for the non-self-consistent bands, spin-polarised): 7.6 min on 8 vCPUs (Intel Xeon).", "Together these used 67 vCPU-minutes."]}}